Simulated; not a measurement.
{"formula": "ZnSe", "space_group": "F-43m", "property": "an error bar on a formation energy", "method": {"name": "BEEF-vdW's ensemble, starting from the crystal as relaxed in r²SCAN", "program": "VASP 6.6.1", "settings": {"compare": "elements"}, "run_in": "BEEF-vdW", "as_run": ["Energies in BEEF-vdW, by VASP. Each spread is one standard deviation over its ensemble of functionals, with the structures and densities held.", "The crystal was relaxed again in BEEF-vdW, and its volume grew by 5.9%."], "by_quantity": ["formation energy: BEEF-vdW, with its ensemble's spread"], "in_general": "The crystal, its elements and competing phases are relaxed in BEEF-vdW, a trained functional with an ensemble of variants (Wellendorff et al., 2012). Of our 124 nonmagnetic compounds, 65% had a measured enthalpy within one spread. BEEF-vdW's formation enthalpies were 0.18 eV per atom too shallow for insulators, 0.12 for carbides, nitrides and borides, and about right for intermetallics. The spread misses errors that all variants share, as in NiO. VASP gives the energies, their parts, forces and stresses, and ASE makes the ensemble's members from the parts. Our own scripts step the structures to their minima, take differences between phases, and work out the members' spread and shares."}, "notes": ["Energies in BEEF-vdW, by VASP. Each spread is one standard deviation over its ensemble of functionals, with the structures and densities held.", "It wasn't set against any competing phase."], "values": {"formation_energy_in_BEEF-vdW_in_eV_per_atom": -0.723, "spread_of_the_formation_energy_over_BEEF-vdW's_ensemble_in_eV_per_atom": 0.069}, "structure": {"cell": {"a": 5.666}, "sites": [["Zn", "4a", 0, 0, 0], ["Se", "4c", 0.25, 0.25, 0.25]], "relaxed_in": "r²SCAN", "starting_structure": "a measured one from the Crystallography Open Database"}, "notes_on_the_results": {"notes": ["The crystal was relaxed again in BEEF-vdW, and its volume grew by 5.9%.", "Formation energy: −0.723 eV per atom, with a spread of 0.069, from hcp Zn (space group P6_3/mmc) and trigonal Se (space group P3_121)."], "on_the_method": {"uncertainty_of_the_calculation": {"formation energy": "0.07 eV per atom"}}}, "run_times": {"this_calculation": ["VASP, BEEF-vdW single point, 2 runs (2 atoms): 6 s (5×5×5 k-mesh, light settings) and 11 s (432 k-points) on 16 vCPUs (AMD EPYC).", "The learned potential PET-OMat, finite-difference Hessian to precondition DFT's relaxation (2 atoms): 8 s on 4 vCPUs (Intel Xeon).", "VASP, BEEF-vdW relaxation (2 atoms, 5×5×5 k-mesh, 4 steps): 30 s on 16 vCPUs (AMD EPYC).", "VASP, BEEF-vdW single point with its error ensemble, 3 runs: from 14 s (2 atoms, 432 k-points) to 29 s (2 atoms, 4,400 k-points) on 16 vCPUs, summing to 57 s.", "Together these used 28 vCPU-minutes."]}}